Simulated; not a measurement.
{"formula": "Zr2Rh12Si7", "space_group": "P-3", "property": "optical response and colour of a metal", "method": {"name": "r²SCAN", "program": "dft", "known_error": "In our tests on 21 metals, its reflectance near 633 nm missed the measured one by 4 percentage points in the median, but by 19 to 28 in copper, TiN and AuAl₂, and in an earlier test by 38 in VN."}, "notes": ["The spectrum is that of independent particles, without local fields or spin–orbit coupling. The free electrons' damping isn't calculated, but taken as 0.1 eV. The transitions between bands are smeared by 0.1 eV, and their lifetimes, which would smooth peaks and dips, are left out.", "A reflectance is a flat surface's at normal incidence, and the colour is that of its mirror reflection in daylight. They and ε are means over polarisations. The film is free-standing and has that mean ε, and the sunlight is AM1.5G. The sphere is far smaller than the wavelength, and a value for a range is a mean over photon energy."], "caution": "Some of these results are doubtful; see the notes after them.", "values": {"unscreened_plasma_energy_of_free_electrons_eV": null, "polarisation_of_plasmon_and_onset": "none, as they are those of the mean ε", "lowest_plasmon_eV": null, "interband_onset_eV": null, "reflectance_percent": {"450 nm": 52, "550 nm": 57, "633 nm": 58, "650 nm": 58}, "permittivity_at_633_nm": {"ε1": -0.07, "ε2": 25}, "interband_ε2": {"0.5 eV": 66, "0.75 eV": 63, "1 eV": 49, "1.25 eV": 38, "1.5 eV": 34, "2 eV": 25, "3 eV": 12, "5 eV": 8.8}, "plasmonic_quality_−ε1/ε2_at_633_nm": 0.0, "colour_CIELAB": {"L*": 80, "a*": -1, "b*": 5, "C*": 5}, "sunlight_absorbed_by_an_opaque_piece_percent": 41, "daylight_through_a_10_nm_film_percent": 20, "width_of_hyperbolic_range_eV": 0.0, "absorption_of_a_small_sphere_in_water_um2_per_um3": {"400 to 700 nm": 15, "700 to 1350 nm": 3.9}, "mean_interband_ε2_from_800_to_2500_nm": 50}, "structure": {"cell": {"a": 9.595, "c": 3.782}, "sites": [["Zr", "2d", "1/3", "2/3", 0.2482], ["Rh", "6g", 0.0669, 0.4463, 0.7483], ["Rh", "6g", 0.1208, 0.2651, 0.2448], ["Si", "1a", 0, 0, 0], ["Si", "6g", 0.1138, 0.709, 0.7485]], "relaxed_in": "r²SCAN", "starting_structure": "a calculated one from the Alexandria database"}, "ground_state": {"method": "r²SCAN", "program": "dft", "energy_above_hull_meV_per_atom": 5, "magnetic_order": "none"}, "notes_on_the_results": {"notes": ["In this method it is a semimetal, whose few free carriers depend on how the Fermi level is smeared. Their plasma energy comes out about 1.2 eV (1.0 across c and 1.5 along c), which is too rough to count as a value, and the plasmon gets none either.", "The mean ε₂ of the transitions between bands is already over 1 at 0.3 eV, the lowest energy that is looked at, so no onset is given.", "At 633 nm, by axis, ε is −1.4 + 26i across c and 2.6 + 24i along c. Depending on the polarisation, it reflects 59% across c and 55% along c, a contrast of 4 points.", "The absorption of a small sphere of it in water has no strong, clear peak between 0.5 and 5 eV, but rises to 54 μm² per μm³ by 5 eV. The sphere's plasmon needs ε₁ near −3.5 and a small ε₂.", "From 5.23 eV to 5.75 eV, ε₁ is negative for one polarisation and positive for another, and that is the widest of several such stretches. But to count as hyperbolic it has to be larger in size than ε₂ in both, and no such range is 0.05 eV wide. Within that stretch it comes nearest at 5.36 eV, where ε is 0.44 + 8.3i across c and −0.46 + 8.4i along c.", "The remaining notes are on the crystal's structure and ground state.", "The ground state's bands, in r²SCAN, touch or overlap only slightly, and that functional can close a real gap."]}, "run_times": {"this_property": ["r²SCAN single point with independent-particle optics (21 atoms, 252 k-points, 63-point k-mesh for the optics, 292 bands, k·p interpolation between the k-points): 97 s on 16 vCPUs (Intel Xeon)."]}}